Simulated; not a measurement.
{"formula": "SrMnAs2", "space_group": "P4/nmm", "property": "plasma frequency and Fermi velocity", "method": {"name": "r²SCAN", "program": "The DFT code and BoltzTraP2 26.3.1", "known_error": "In our tests on 28 metals, its plasma frequencies missed the measured ones by 13% in the median and were mostly too high, most of all in the magnets Fe and FeSn, at 1.7 and 2.6 times the measured."}, "notes": ["BoltzTraP2 interpolated the bands from 12972 irreducible k-points. The sums over the Fermi surface are at 300 K, without spin–orbit coupling. The plasma frequency is Drude's, unscreened. All electrons are taken to have one mean free path λ, which isn't calculated. Correlations that make electrons heavier are left out.", "These are the figures of the magnetic order that is given, and can change much with that order.", "The remaining notes are on the crystal's structure and ground state.", "r²SCAN can give a metal moments that are too large, or that the real one lacks, and can choose the wrong order."], "caution": "Some of these results are doubtful; see the notes after them.", "values": {"plasma_frequency_eV": 3.31, "rms_fermi_velocity_1e5_m_per_s": 6.92, "resistivity_times_mean_free_path_1e-16_ohm_m2": 48.9, "lowest_plasma_frequency_eV": 0.17, "highest_plasma_frequency_eV": 4.06, "resistivity_times_mean_free_path_along_best_axis_1e-16_ohm_m2": 33.0, "resistivity_times_mean_free_path_along_worst_axis_1e-16_ohm_m2": null}, "structure": {"origin_choice": 2, "cell": {"a": 4.062, "c": 11.234}, "sites": [["Sr", "2c", 0.25, 0.25, 0.2795], ["Mn", "2a", 0.75, 0.25, 0], ["As", "2b", 0.75, 0.25, 0.5], ["As", "2c", 0.25, 0.25, 0.8637]], "relaxed_in": "r²SCAN", "starting_structure": "a calculated one from the Alexandria database"}, "ground_state": {"method": "r²SCAN", "program": "dft", "energy_above_hull_meV_per_atom": 35, "magnetic_order": "antiferromagnetic"}, "notes_on_the_results": {"notes": ["The plasma frequency is 4.06 eV in the ab plane and 0.17 along c, with a root mean square of 3.31. On their own k-mesh, these sums have 0.20 states per eV and atom at the Fermi level.", "The resistivity times λ is 33.0 × 10⁻¹⁶ Ω m² in the ab plane and 1400 along c, with a harmonic mean of 48.9. A product of over 999 isn't given as a value, since it is only rough, and the k-mesh's noise can make it far too low.", "These figures aren't quite converged: between the two densest k-meshes that were used, the lowest, the middle and the highest plasma frequency differ by 0.01, 0.13 and 0.13 eV, and their root mean square by 3%.", "A plasma frequency under 0.2 eV may be mostly the k-mesh's noise.", "The remaining notes are on the crystal's structure and ground state.", "The crystal lies 35 meV per atom above another structure of this formula, one from our own calculations in space group Imm2."]}, "run_times": {"this_property": ["r²SCAN single point with band energies, 30 runs (8 atoms, 432 k-points, spin-polarised): from 26 s (bands at 50 k-points) to 78 s (bands at 998 k-points) on 16 vCPUs, summing to 29 min.", "BoltzTraP2, band interpolation and Boltzmann transport, 5 runs (8 atoms, 10 bands): from 8 s (50 irreducible k-points) to 36 s (1,800 irreducible k-points) on 4 vCPUs (AMD EPYC), summing to 86 s.", "BoltzTraP2, band interpolation and Boltzmann transport, 2 runs (8 atoms, 10 bands): 2.1 min (4,692 irreducible k-points) and 18 min (12,972 irreducible k-points) on 32 vCPUs (AMD EPYC).", "Together these used 19 vCPU-hours."]}}